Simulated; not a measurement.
{"step": "SiF(CH3)3* → Si(CH3)3* + F*", "face": "Ir(111)", "about": "Part of a network of reactions for the thermal atomic layer deposition of Ir on itself. The slab was cut from the crystal at rev-vdW-DF2's lattice (a = 3.859 Å), and is 11.1 Å thick, with its lowest 67% of atoms held. In rev-vdW-DF2's tests of this slab with Cl, CO and an adatom, a finer k-mesh than the energies' moved an energy of adsorption by up to 0.02 eV (1.0%), a wider cell (where the site was the same) by 0.05 eV (2.3%), and more held layers by 0.06 eV (2.9%), where the percentages are of those energies' mean size.", "method": "Plane-wave PAW DFT in our DFT code. rev-vdW-DF2 made the structures and vibrations, from starts that learned potentials proposed, and r²SCAN+rVV10, optB88-vdW and RPBE are single points on those structures. optB88-vdW is close kin to rev-vdW-DF2, so their agreement shows little, and RPBE has no dispersion, so it binds large fragments too weakly. A star marks what is adsorbed. Each fragment is alone in its cell on a clean face, where a film that grows is crowded and rough. Energies are electronic, with no zero-point energy unless they say so. The slab is Ir96, with its lowest 64 atoms held, in a cell of 1.03 nm² by 30 Å, with a dipole correction. Its k-mesh is 2×2 shifted for structures and 3×3 shifted for energies, which are extrapolated from a Gaussian smearing of 0.2 eV. Each energy had a search for lower electronic states. rev-vdW-DF2's also tested for a magnet, and the other methods have spin only where it found one. Wavenumbers are with the slab held still, so by the reduced mass the stretch of a bond to one of its atoms is too low, by up to about half where that atom is much the lighter. Reactants and products are each at their lowest found, and apart, from runs that aren't among those timed here. For a metal complex that any cycle doses, a whole silane, H2, O2, O3 and N2O, that is only among the forms in which it lands from the gas. Free molecules and solids were relaxed in rev-vdW-DF2 too, in cells and meshes of their own, and each method has one cutoff for them and the slab. Atoms count as bonded within 1.22 times the sum of their covalent radii plus 0.1 Å, and hollows of different stacking aren't told apart.", "search": "The learned potential PET-MAD began 18 scans and 40 guesses with the bonds half made, and refined the lowest, which it also tried at 24 other places. Another learned potential climbed from 32 copies of the lowest tops. DFT tried 3 of the lowest paths, and a lower one may exist. Moves between sites and conformers are taken to be faster than the step. One calculator jumped between all these structures, which is the likely cause of any warning on its trajectory's energy.", "known_errors": ["Against 15 barriers of small molecules on Ru, Rh, Ir and NiAl, derived from measurements (three are those of functionals that match molecular beams, one of them RPBE), the mean absolute error was 0.41 eV (46% of the mean size) in rev-vdW-DF2, 0.50 (55%) in r²SCAN+rVV10, 0.35 (39%) in optB88-vdW and 0.16 (18%) in RPBE. On average rev-vdW-DF2 put the 7 from the gas 0.56 eV (77%) too low, the 5 splittings on the surface 0.29 eV (31%) too low and the 3 recombinations 0.28 eV (22%) too high. In rev-vdW-DF2, 29 differences between them of over 0.2 eV (0.87 on average) were 58% off, and 86% had the right sign. So rev-vdW-DF2 missed our pass mark (0.2 eV and 25%, with differences under 50% off and 85% right in sign). RPBE met it. Trends between faces are barely tested. No measured case had a halogen, a precursor or a large ligand, or was on Mo or a silicide.", "A random 162 steps were searched again on PET-MAD alone, about three times as hard and from another seed. In rev-vdW-DF2 its top was over 0.1 eV lower (about 14% of a typical barrier) in 24, and that much higher in 11. Only 10 of the lower ones were converged saddles that lead to the products, and those were at most 0.5 eV lower.", "As a test of the program alone, VASP made r²SCAN+rVV10 single points on the same structures for 1099 steps of smaller fragments without spin. Its barriers differed from our DFT code's by a mean 0.004 eV (0.6% of their mean size), and by at most 0.03."], "outcome": "The top is a saddle that was converged on DFT's forces, with a negative curvature along its mode. DFT relaxations from its two sides gave the structures before and after it. Those could stop at 0.05 eV/Å, so either may be a shelf and no true minimum.", "top_above_the_reactants_eV": {"rev-vdW-DF2": 1.17, "r²SCAN+rVV10": 1.08, "optB88-vdW": 1.22, "RPBE": 1.67, "range": "0.59 eV, 46% of their mean size (0.14 eV without RPBE)"}, "top_above_the_free_molecule_eV": {"rev-vdW-DF2": 0.75, "r²SCAN+rVV10": 0.55, "optB88-vdW": 0.7, "RPBE": 1.99, "range": "1.44 eV, 144% of their mean size (0.20 eV without RPBE)", "signs": "agree"}, "reaction_energy_eV": {"rev-vdW-DF2": 0.64, "r²SCAN+rVV10": 0.52, "optB88-vdW": 0.69, "RPBE": 1.05, "range": "0.53 eV, 73% of their mean size (0.17 eV without RPBE)", "signs": "agree"}, "rates": {"about": "By transition-state theory, at kT/h over the highest in free energy of the top and the two sides, with no tunnelling, diffusion or count of equivalent paths. Where two fragments meet, a constant is per site, and is to be multiplied by both coverages. The adsorbate's atoms vibrate harmonically on a rigid slab, with imaginary modes and those under 50 cm⁻¹ raised to that, which understates the entropy of what is loosely bound.", "°C": [200, 300, 400], "forward": {"rev-vdW-DF2_zero_point_change_to_the_top_eV": 0.0, "rev-vdW-DF2_prefactor_over_the_top_at_300_°C_per_s": "6.1e+11", "log10_rate_constant_per_s": {"rev-vdW-DF2": [-0.6, 1.6, 3.1], "r²SCAN+rVV10": [0.3, 2.3, 3.7], "optB88-vdW": [-1.2, 1.1, 2.7], "RPBE": [-5.9, -2.8, -0.6], "range": [6.2, 5.1, 4.3], "range_without_RPBE": [1.5, 1.2, 1.0]}}, "backward": {"rev-vdW-DF2_zero_point_change_to_the_top_eV": -0.01, "rev-vdW-DF2_prefactor_over_the_top_at_300_°C_per_s": "1.1e+13", "log10_rate_constant_per_s": {"rev-vdW-DF2": [7.6, 8.6, 9.3], "r²SCAN+rVV10": [7.2, 8.3, 9.0], "optB88-vdW": [7.5, 8.5, 9.2], "RPBE": [6.6, 7.8, 8.6], "range": [1.0, 0.8, 0.7], "range_without_RPBE": [0.4, 0.3, 0.3]}}, "from_the_gas": {"about": "Of an ideal gas that is trapped at every collision, and then either leaves or takes this step, on 15 sites a nm².", "collisions_per_site_and_s_at_10_Pa": [8400.0, 7600.0, 7100.0], "log10_chance_per_collision": {"rev-vdW-DF2": [-11.7, -10.2, -9.0], "r²SCAN+rVV10": [-9.5, -8.3, -7.5], "optB88-vdW": [-11.0, -9.6, -8.6], "RPBE": [-24.8, -21.0, -18.3], "range": [15.3, 12.7, 10.8], "range_without_RPBE": [2.2, 1.9, 1.5]}}}, "in_rev-vdW-DF2": {"apart": {"SiF(CH3)3*": "no bond to the slab", "Si(CH3)3*": "Si to 1 Ir", "F*": "F to 1 Ir"}, "along_the_path": {"before": {"eV_against_the_top_on_the_structures_mesh": -1.11, "parting_Si5–F14_Å": 1.65, "bonded": "no bond to the slab"}, "top": {"eV_against_the_top_on_the_structures_mesh": 0.0, "parting_Si5–F14_Å": 1.91, "bonded": "Si to 1 Ir; F to 1 Ir"}, "after": {"eV_against_the_top_on_the_structures_mesh": -0.52, "parting_Si5–F14_Å": 3.27, "bonded": "Si to 1 Ir; F to 1 Ir"}}, "at_the_top": {"bonds_to_the_slab_Å": {"Si5–Ir(s)": [2.71], "F14–Ir(s)": [2.09]}, "own_bonds_Å": {"C1–Si5": 1.89, "Si5–C6": 1.96, "Si5–C10": 1.89, "Si5–F14": 1.91}, "bader_charge_e": -0.09, "bader_charges_e": {"C1": -0.69, "Si5": 2.54, "C6": -0.6, "C10": -0.69, "F14": -0.75}, "work_function_eV": {"clean": 5.75, "with_it": 5.3}, "d_band_centre_of_the_bonded_atoms_when_clean_eV": -2.13, "largest_move_of_a_slab_atom_Å": 0.13, "wavenumbers_cm-1": "98i 16 36 58 62 87 93 115 182 206 269 271 299 303 420 540 605 651 662 684 755 792 827 830 1150 1233 1240 1362 1383 1392 1398 1399 1408 2880 2919 2927 2976 2989 2990 3020 3032 3034", "structure_Å": "C1 0.00 0.00 3.62; H2 0.71 0.49 2.93; H3 0.49 -0.90 4.01; H4 -0.18 0.70 4.45; Si5 -1.61 -0.41 2.73; C6 -2.52 1.32 2.96; H7 -1.92 2.18 2.62; H8 -3.54 1.37 2.56; H9 -2.57 1.34 4.07; C10 -2.85 -1.52 3.63; H11 -3.23 -1.01 4.53; H12 -2.41 -2.48 3.92; H13 -3.72 -1.72 2.99; F14 -0.75 -1.99 2.10; Ir(s) -2.00 0.19 0.13; Ir(s) -0.64 -2.17 0.01"}}, "notes": ["SiF(CH3)3* is taken as it lands from the gas, with no full bond from its Si to the slab. A form with one may be much lower, and may be the one in which it lands on another face.", "In RPBE the reactant lies above the free molecule at this structure, so that method's rates here mean little."], "run_times": ["a search for a fragment's poses with the learned potential PET-MAD (110 atoms): 1,034 s on 16 vCPUs (Intel Xeon).", "a search for a step's saddles with the learned potential PET-MAD (110 atoms): 2,510 s on 16 vCPUs (AMD EPYC).", "rev-vdW-DF2 search for a saddle and its ends in our DFT code, with the learned potential PET-MAD choosing the steps, 2 runs (110 atoms): 922 to 1,676 s each on 16 vCPUs (AMD EPYC).", "rev-vdW-DF2 relaxation of a slab in our DFT code (96 atoms): 58 s on 16 vCPUs (AMD EPYC).", "rev-vdW-DF2 single point on a slab in our DFT code, with a search for lower electronic states, 3 runs (96 to 110 atoms): 37 to 569 s each on 16 vCPUs (AMD EPYC).", "r²SCAN+rVV10 single point on a slab in our DFT code, with a search for lower electronic states, 2 runs (96 to 110 atoms): 276 to 738 s each on 16 vCPUs (AMD EPYC, Intel Xeon).", "optB88-vdW single point on a slab in our DFT code, with a search for lower electronic states, 2 runs (96 to 110 atoms): 70 to 103 s each on 16 vCPUs (AMD EPYC).", "RPBE single point on a slab in our DFT code, with a search for lower electronic states, 2 runs (96 to 110 atoms): 52 to 192 s each on 16 vCPUs (AMD EPYC, Intel Xeon).", "searches for saddles and their ends with a learned potential, and not DFT (110 atoms): 27 s on one shared H100.", "rev-vdW-DF2 force constants of an adsorbate by finite differences in our DFT code, 3 runs (110 atoms): 783 to 1,007 s each on 16 vCPUs (AMD EPYC, Intel Xeon)."]}